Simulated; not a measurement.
{"material": "amorphous B₄₇Al₃₃Si₂₀ oxynitride with 45% N", "nominal_atomic_percent": {"Al": 14.31, "B": 20.38, "N": 25.49, "O": 31.15, "Si": 8.67}, "how_its_cells_were_made": "The learned potential PET-MAD-S 1.6 cooled 6 melts of about 99 atoms (starting temperature 3400 to 4200 K) at 93 to 120 K/ps, with its pressure corrected to DFT's, to 45% of their starting temperature, and then to 300 K in a few ps. VASP, in r²SCAN+rVV10 without spin, then relaxed each glass's atoms and volume at 0 K. Springs kept the hot anions from pairing. So fast a quench leaves more disorder than a real glass has, and the composition may really crystallise or unmix.", "caution": "Some of these results are doubtful; see the notes after them.", "cell": "Number 6 of 6. One cell's values scatter about the glass's.", "atoms_in_the_cell": {"Al": 14, "B": 19, "N": 25, "O": 30, "Si": 9}, "structure": {"method": "A learned potential's quench, last relaxed in r²SCAN+rVV10 by our DFT code.", "cubic_cell_side_angstrom": 10.328, "positions_angstrom": {"Al": [[6.85, 2.19, 6.3], [3.75, 0.97, 0.94], [0.37, 8.97, 8.13], [3.64, 8.32, 2.51], [5.49, 4.78, 5.07], [6.27, 4.61, 10.11], [8.18, 9.92, 2.78], [4.08, 4.55, 8.28], [1.09, 5.78, 7.22], [6.97, 5.39, 7.55], [3.52, 3.79, 0.95], [5.19, 6.05, 2.37], [1.1, 2.28, 10.06], [4.1, 0.22, 6.38]], "B": [[10.06, 9.72, 0.49], [2.54, 9.04, 4.83], [4.23, 8.89, 8.35], [8.23, 4.25, 5.78], [2.59, 6.94, 8.54], [7.86, 5.49, 3.59], [4.25, 8.03, 0.3], [0.33, 1.25, 7.77], [6.36, 1.88, 0.61], [4.13, 3.39, 3.13], [2.56, 0.49, 8.77], [3.89, 2.8, 5.74], [9.44, 1.54, 1.67], [9.89, 2.49, 5.86], [5.03, 7.09, 8.52], [8.85, 2.21, 4.0], [5.34, 9.68, 0.63], [9.97, 6.21, 2.55], [6.45, 10.08, 4.93]], "N": [[10.13, 2.77, 4.43], [5.73, 0.72, 0.6], [7.91, 4.45, 8.96], [0.1, 2.4, 1.3], [4.17, 4.6, 2.4], [1.28, 0.24, 8.16], [8.69, 4.99, 4.66], [5.53, 5.78, 8.58], [3.96, 9.47, 1.12], [4.43, 3.36, 4.52], [6.69, 8.68, 5.42], [0.44, 5.0, 2.85], [9.45, 8.94, 6.62], [10.19, 1.19, 6.37], [2.62, 5.58, 8.22], [8.53, 6.12, 2.51], [3.77, 10.16, 8.17], [9.8, 9.66, 3.82], [2.68, 1.41, 9.88], [2.21, 8.69, 3.49], [3.73, 7.71, 9.19], [3.9, 9.01, 5.36], [9.19, 3.52, 6.61], [6.83, 4.14, 6.19], [10.19, 2.28, 8.71]], "O": [[0.82, 9.58, 1.34], [1.53, 9.52, 5.63], [3.69, 2.31, 2.14], [7.46, 1.96, 7.93], [4.26, 3.53, 6.9], [6.79, 3.06, 0.7], [3.96, 7.03, 1.27], [5.87, 0.67, 5.89], [7.68, 8.52, 1.83], [5.69, 8.47, 0.09], [9.9, 4.91, 0.41], [6.71, 0.02, 3.66], [3.25, 1.62, 5.86], [7.85, 2.0, 4.87], [10.04, 5.83, 8.24], [9.87, 9.13, 9.67], [6.47, 5.4, 3.64], [5.0, 7.58, 3.42], [5.01, 6.36, 5.69], [7.78, 6.81, 7.04], [1.53, 7.62, 7.9], [6.41, 5.99, 1.03], [9.08, 0.3, 1.08], [8.57, 1.67, 2.74], [1.84, 3.91, 0.51], [5.34, 8.22, 7.78], [4.58, 3.86, 9.89], [0.22, 7.39, 2.3], [8.43, 6.88, 10.13], [0.96, 5.19, 5.59]], "Si": [[7.98, 8.2, 6.38], [0.46, 4.06, 1.44], [7.75, 7.03, 1.26], [10.29, 9.99, 5.48], [5.13, 7.85, 5.09], [9.14, 5.56, 9.49], [0.04, 4.5, 4.43], [0.66, 8.88, 2.83], [8.7, 2.99, 8.2]]}}, "density": {"method": "The volume that VASP's r²SCAN+rVV10 gave after the learned potential's quench.", "known_error": "It was 4% from the measured density (root mean square) in 45 oxide glasses and dense films.", "g_per_cm3": 2.51}, "thermal_conductivity": {"method": "Calculated by the harmonic theory of Allen and Feldman, in r²SCAN+rVV10 without spin, by our plane-wave PAW DFT code. That relaxed the cell's atoms again at its volume, to 0.003 eV/Å, and found its force constants by perturbation theory, at 500 eV and Γ. They were interpolated to 4×4×4 wavevectors, with the long-ranged forces of the Born charges. A mode's diffusivity sums its couplings to the others by the heat flux, and we gave that sum's delta function a Gaussian's standard deviation of 1.9 meV, which is four spacings of the lower half of the modes. The modes have Bose–Einstein statistics, and the structure is frozen at every temperature. Anharmonicity, the long free paths of sound waves, any electrons' heat and a film's interfaces are left out.", "known_error": "It usually reads low, and it failed its check on films. For about 55 bulk oxide glasses at room temperature, it gave a median 0.8 of the measured value, and 0.65 to 1.1 for eight in ten. About a quarter of those were measured as diffusivities, which we multiplied by our own heat capacities. For 19 oxide and nitride films the median was 0.8 too, but that range was 0.5 to 1.6, and it predicted the changes between one laboratory's films no better than assuming none. In–Zn and In–Ga–Zn oxides read 0.45 to 0.75, and no oxide of Hf or Zr could be checked. Other temperatures are nearly unchecked, and the cold values can be much lower still, as Si₃N₄'s was at 100 K.", "at_300_k_w_per_m_k": 0.981, "along_x_y_and_z_at_300_k_w_per_m_k": [0.872, 0.99, 1.08], "by_temperature_w_per_m_k": {"100 K": 0.41, "150 K": 0.619, "200 K": 0.776, "250 K": 0.893, "300 K": 0.981, "400 K": 1.1, "500 K": 1.18, "600 K": 1.23}}, "dielectric_response": {"method": "Perturbation theory in r²SCAN+rVV10 by our DFT code, on a shifted 2×2×2 mesh, with the ions' part from the harmonic modes at Γ. One soft mode can dominate that part in a cell.", "known_error": "These weren't themselves checked against measurements. In 356 oxide cells both constants were a median 2% above those of a method in VASP, whose static constant erred by about 25% against measured oxides. That one was 1.6 to 1.8 times too high for five of nine films with much La or Zr, and only 0.4 to 0.6 of the four highest measured constants, those of Nb₂O₅, SrTa₂O₆, LaLuO₃ and a bismuth borate.", "electronic_dielectric_constant": 3.02, "static_dielectric_constant": 6.2, "mean_born_charges_e": {"Al": 2.78, "B": 2.04, "N": -2.09, "O": -1.8, "Si": 3.2}}, "notes_on_the_results": {"caution": ["In this cell, as last relaxed in r²SCAN+rVV10 by our DFT code, boron has only two neighbours within 2 Å at 1 of 19 sites. The learned potential's fast quench often leaves such atoms, which a real glass needn't have. In r²SCAN+rVV10, cells with them typically have a harmonic mode at 1,800 to 2,100 cm⁻¹, which cells without them lack."]}, "run_times": ["r²SCAN+rVV10 relaxation, perturbation theory with a field and Allen–Feldman sums in our DFT code (97 atoms): 335 s on 16 vCPUs (AMD EPYC)."]}